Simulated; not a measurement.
{"formula": "SrGeS2", "space_group": "Pm", "property": "Bader charges", "method": {"name": "r²SCAN, with Bader's analysis of the density", "program": "our DFT code", "known_error": "In our tests on over 100 crystals, our DFT code's and VASP's mean charges of an element differed by 0.01 e in the median, and by about 0.3 e at most, in perchlorates, where our DFT code's match a calculation with all the electrons."}, "notes": ["Sites are numbered by element in the order of the structure's list, and are given only where an element's atoms differ by 0.05 e or more.", "A Bader charge is not an oxidation state: in a salt it's usually smaller, and in an alloy it also counts how the atoms share the space.", "Our own script averages the atoms' charges, and gives any maximum of the density on a bond between two like atoms of a non-metal or metalloid to those atoms."], "values": {"mean_charges_e": {"Sr": 1.53, "Ge": 0.74, "S": -1.13}, "charges_of_unlike_sites_e": {"S1": -1.06, "S2": -1.21}, "mean_basin_volumes_Å3": {"Sr": 18.0, "Ge": 19.6, "S": 28.2}}, "structure": {"cell": {"a": 4.174, "b": 4.06, "c": 5.79, "beta": 106.62}, "sites": [["Sr", "1a", 0, 0, 0], ["Ge", "1b", 0.369, 0.5, 0.4667], ["S", "1a", 0.7091, 0, 0.4406], ["S", "1b", 0.4555, 0.5, 0.873]], "relaxed_in": "r²SCAN", "starting_structure": "a calculated one from the Alexandria database"}, "ground_state": {"method": "r²SCAN", "program": "our DFT code", "energy_above_hull_meV_per_atom": 68, "magnetic_order": "none"}, "notes_on_the_results": {"notes": ["The remaining notes are on the crystal's structure and ground state.", "At its size, the gap in r²SCAN is typically 20 to 40% too narrow, by our tests, and can be under half the real one."]}, "run_times": {"this_property": ["Our DFT code, r²SCAN single point with Bader charges (4 atoms, 420 k-points): 13 s on 4 vCPUs (AMD EPYC)."]}}